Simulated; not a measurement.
{"formula": "Rb2TlScF6", "space_group": "R-3", "property": "orbital make-up of the electronic states", "method": {"name": "r²SCAN, with Löwdin's projections of the states", "program": "our DFT code", "known_error": "In our tests on 61 crystals, our DFT code and VASP agreed within 0.05 eV on a centre and 1 point on a share nine times in ten, but another choice of orbitals often changes a share by 10 to 60% of itself, and typically moves a centre by 0.1 eV, or by 0.3 for an early metal's d and 0.7 for a metal's p."}, "notes": ["Our DFT code projects the states on free atoms' orbitals, made orthogonal by Löwdin's method, and our own script averages over energy, so counts and shares are approximate.", "A shell's centre is the mean energy of the middle 80% of its filled states, over all its element's atoms, and its marks are the means around their 10% and 90% points. Its count includes its share of the bonds, so a formally empty shell has one too.", "What a shell has below the lowest energy that is counted, as in the 2s bands of N, O and F, is left out, so its count can be short.", "Energies are from the valence-band top, and states are counted down to −12 eV, or −17 for Rb 4p and Tl 6s. A shell may have gaps between its marks, so its centre is a mean and needn't be a level. Weight in a distant band can pull a mark far out, and the centre too.", "The shares of the highest filled and the lowest empty state are means over any states that are degenerate with them. Those within 0.3 eV can differ, since a flatter band nearby can outweigh that state.", "The rest of the states lies in shells that aren't named, such as most elements' outer s, or in no orbital, as between the atoms. Most metals' empty p shells aren't projected on, so their neighbours' counts and shares take in part of that weight.", "The d shell of Sc is wide enough to take in part of the neighbours' states, so its weight in the filled states can be too high.", "These states are calculated without spin–orbit coupling, which would split Rb 4p and Tl 6p.", "The remaining notes are on the crystal's structure and ground state.", "The gap of a halide in r²SCAN is typically 25 to 35% too narrow, by our tests.", "With spin–orbit coupling a gap in r²SCAN is usually too narrow, so it needn't be nearer the real one than the gap without."], "structure": {"cell": {"a": 6.615, "c": 15.276}, "sites": [["Rb", "6c", 0, 0, 0.257], ["Tl", "3a", 0, 0, 0], ["Sc", "3b", 0, 0, 0.5], ["F", "18f", 0.0558, 0.2723, 0.5766]], "relaxed_in": "r²SCAN", "starting_structure": "a calculated one from the Alexandria database"}, "values": {"filled_shells": {"Rb 4p": {"electrons_per_atom": 6.0, "centre_eV": -8.5, "lower_mark_eV": -8.6, "upper_mark_eV": -8.4}, "Tl 6s": {"electrons_per_atom": 1.8, "centre_eV": -1.88, "lower_mark_eV": -4.4, "upper_mark_eV": -0.1}, "Tl 6p": {"electrons_per_atom": 0.4, "centre_eV": -3.18, "lower_mark_eV": -6.8, "upper_mark_eV": -2.1}, "Sc 3d": {"electrons_per_atom": 1.1, "centre_eV": -3.11, "lower_mark_eV": -3.7, "upper_mark_eV": -2.5}, "F 2p": {"electrons_per_atom": 5.7, "centre_eV": -2.48, "lower_mark_eV": -3.4, "upper_mark_eV": -1.8}}, "shares_within_0.3_eV_of_the_valence_band_top_percent": {"Tl 6s": 50, "F 2p": 43, "Sc 3d": 2, "the rest": 5}, "shares_within_0.3_eV_of_the_conduction_band_bottom_percent": {"Tl 6p": 65, "Sc 3d": 8, "F 2p": 4, "Tl 6s": 1, "the rest": 23}, "shares_of_the_highest_filled_state_percent": {"Tl 6s": 49, "F 2p": 47, "the rest": 4}, "shares_of_the_lowest_empty_state_percent": {"Tl 6p": 63, "Sc 3d": 7, "F 2p": 2, "the rest": 27}}, "ground_state": {"method": "r²SCAN", "program": "our DFT code", "energy_above_hull_meV_per_atom": 17, "magnetic_order": "none"}, "notes_on_the_results": {"notes": ["The highest energy at which Rb 4p holds most of the states is −8.41 eV, and the next band begins 3.90 eV above that."]}, "run_times": {"this_property": ["Our DFT code, r²SCAN single point with density of states (10 atoms, 5×5×5 k-mesh, 11×11×11 k-mesh for the density of states): 28 s on 16 vCPUs (Intel Xeon)."]}}